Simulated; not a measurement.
{"formula": "Ni2Si", "space_group": "Pnma", "property": "barrier to an atom's migration", "of": {"atom": "Ni", "mechanism": "vacancy", "path": "the easiest"}, "method": {"name": "r²SCAN in a supercell, on paths from nudged elastic bands in the learned potential PET-MAD", "program": "The DFT code, with UPET 0.3.1 and ASE 3.30 for the paths", "known_error": "For vacancies in eight pure metals in our tests, plain r²SCAN missed measured barriers by 0.12 eV on average."}, "notes": ["The barrier is the least energy, above the lowest form of one isolated vacancy, at which the hops that were found join into an endless path. The energy to make the vacancy, its binding to other defects, and zero-point motion are left out.", "The supercell has 48 atoms and repeats every 8.6 Å, with the crystal's lattice held. The vacancy is neutral, since the crystal is a metal.", "The potential's own values and the size corrections come from structures that the learned potential PET-MAD relaxed and DFT didn't. The potential was trained on r²SCAN.", "Each energy has its own size correction, for the strain between the defect and its periodic copies, which the potential finds in a cell of 288 atoms.", "An element's sites are numbered in the order in which the structure lists them.", "Fixed settings of the search for hops, unless a run says otherwise: BFGS relaxes the defect's forms to 0.015 eV/Å or for 150 steps, whichever comes first. A band starts with 5 to 9 images between its ends, and has springs of 1 eV/Å² and the improved tangent. FIRE moves it to 0.3 eV/Å or for 25 steps, and then, with its top image climbing and looser limits for the others, to 0.04 eV/Å or for 80 steps. A band that passes a resting place is split there. A top image that hasn't settled is then moved on its own, by BFGS. A hop is given up if its ends relax to other places, if over 0.12 eV/Å is left on its top image, or if an atom jumps over 2.2 Å between images. In a larger cell BFGS relaxes each form and saddle to 0.01 eV/Å or for 110 steps, with a saddle kept from moving along its band. Any band still running 120 minutes into the search is stopped, and so is any relaxation at 180 minutes.", "Fixed settings of DFT's correction of a hop: it takes up to 10 quasi-Newton steps, which start from the potential's force constants and move no atom over 0.2 Å. They end once the next is predicted to change the energy by under 0.02 eV, or 0.06 after the last that is allowed, and that change is added. A saddle whose first forces reach 0.15 eV/Å (rms) is also tested by a step off it, if any step is left."], "caution": "Some of these results are doubtful; see the notes after them.", "values": {"barrier_eV": 1.0, "path_crosses_the_crystal": "along b", "hops_calculated_in_DFT": [{"between": "Ni1 and Ni2", "length_Å": 2.54, "saddle_above_the_lowest_form_eV": 1.0}], "energy_above_the_lowest_form_eV": {"Ni1": 0.0, "Ni2": 0.01}, "neighbours_of_the_moving_atom": {"at_the_limiting_saddle": "3 Si at 2.18 to 2.22 Å and 4 Ni at 2.51 to 2.76 Å", "nearest_other_atom_there": "Ni at 2.96 Å", "nearest_Si_there_had_they_not_moved": "2.01 to 2.07 Å", "nearest_Si_when_it_is_on_its_lattice_site": "4 at 2.29 Å"}, "size_correction_in_the_barrier_eV": -0.02, "by_the_learned_potential_alone": {"barrier_eV": 1.01, "energies_along_the_limiting_hop_without_size_correction_eV": [0.07, 0.32, 0.81, 1.02, 0.76, 0.25, 0.0], "limiting_hop_bows_by_Å": 0.2}}, "structure": {"cell": {"a": 4.935, "b": 3.698, "c": 7.006}, "sites": [["Ni", "4c", 0.042, 0.25, 0.2058], ["Ni", "4c", 0.1707, 0.25, 0.56], ["Si", "4c", 0.2102, 0.25, 0.8857]], "relaxed_in": "r²SCAN", "starting_structure": "a measured one from the Crystallography Open Database"}, "ground_state": {"method": "r²SCAN", "program": "dft", "energy_above_hull_meV_per_atom": 0, "magnetic_order": "none"}, "notes_on_the_results": {"notes": ["As the potential relaxes it, without DFT, the vacancy is lowest at Ni2. It is 0.09 eV higher at Ni1.", "For the lowest vacancy and the other form, DFT's energy is that of a structure which the potential relaxed and DFT didn't, since DFT's forces on it were already small. Only hops between Ni's own sites were tried, though in an alloy a path through another element's may be lower.", "On the potential's vacancy and saddle, r²SCAN found forces of 0.11 eV/Å (rms). Relaxing the saddle in r²SCAN moved atoms by up to 0.07 Å. That took 1 step for the saddle.", "By the potential alone, on structures that it relaxed and with its size corrections, joining hops into one network in the bc plane takes 0.08 eV more than its own easiest path.", "No barrier is given for all three directions, since the lowest path that was found between Ni's own sites needs a hop of 2.61 Å, while Si's lie 2.29 Å from them, so that a cycle of jumps through those, which isn't tried, may be lower.", "In the supercell the potential has 1.02 eV for the saddle that limits its own easiest path, and on the same structures, with no atom moved, a second potential, PET-OMat, has 0.98 eV.", "The search follows a limited number of forms and hops, and can miss a lower path. Of 11 candidate hops, 6 were followed to a saddle."]}, "run_times": {"this_property": ["The learned potential PET-MAD, relaxations and nudged elastic bands for a vacancy's hops (47 atoms, at least 6 paths, minima and saddles relaxed again with 287 atoms): 3.6 min on 16 vCPUs (AMD EPYC).", "The learned potential PET-MAD, finite-difference Hessian to precondition DFT's steps, 3 runs (47 atoms): 60 to 63 s each on 4 vCPUs (AMD EPYC), summing to 3.1 min.", "r²SCAN single point, 4 runs (47 atoms, 105 k-points): 86 s to 2.5 min each on 16 vCPUs (AMD EPYC), summing to 8.0 min.", "Together these used 3.3 vCPU-hours."]}}